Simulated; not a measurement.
{"formula": "Pm2MgTiO6", "space_group": "P2_1/c", "property": "effective masses", "method": {"name": "r²SCAN without spin–orbit coupling or phonons, as the bare bands' conductivity masses, averaged over each edge's carriers at 300 K", "program": "Our DFT code and BoltzTraP2 26.3.1"}, "notes": ["A carrier's mass is the harmonic mean over directions.", "The distance to the next band is the least at one k-point, among the states within 0.1 eV of the edge.", "Real 4f levels, which are left out, can lie within the gap, and then take the place of a band edge.", "Coordinates of k are in the reciprocal axes of the conventional cell.", "The remaining notes are on the crystal's structure and ground state.", "Pm is calculated as trivalent, with its 4f electrons held in the core, so their moment and levels are left out. Its PAW file is pslibrary's, regenerated with an added f projector that was set by agreement with VASP.", "The gap in r²SCAN is usually too narrow, but the 4f levels that are left out, above all Pr's and Tb's, can really lie inside a wide gap, and make the real one narrower still."], "caution": "Some of these results are doubtful; see the notes after them.", "values": {"electron_mass_mₑ": 3.1, "electron_masses_by_direction_mₑ": {"along b": 1.7, "at 8° from c": 4.0, "at 8° from the normal to the bc plane": 7.9}, "electron_density_of_states_mass_mₑ": 3.1, "effective_density_of_conduction_states_at_300_K_per_cm3": 1.4e+20, "conduction_bottom_at": "zone-boundary point k = (0.5, 0, 0)", "distance_to_the_next_conduction_band_eV": 0.0, "hole_mass_mₑ": 3.4, "hole_masses_by_direction_mₑ": {"at 6° from the normal to the ab plane": 2.6, "along b": 3.6, "at 6° from a": 4.3}, "hole_density_of_states_mass_mₑ": 4.7, "effective_density_of_valence_states_at_300_K_per_cm3": 2.6e+20, "valence_top_at": "Γ", "distance_to_the_next_valence_band_eV": 0.0}, "structure": {"cell": {"a": 5.424, "b": 5.615, "c": 9.452, "beta": 124.96}, "sites": [["Pm", "4e", 0.2359, 0.0555, 0.7491], ["Mg", "2a", 0, 0, 0], ["Ti", "2d", 0.5, 0, 0.5], ["O", "4e", 0.1629, 0.1966, 0.4524], ["O", "4e", 0.2536, 0.7112, 0.4491], ["O", "4e", 0.3498, 0.0286, 0.2566]], "relaxed_in": "r²SCAN", "starting_structure": "a calculated one from the Alexandria database"}, "ground_state": {"method": "r²SCAN", "program": "our DFT code", "energy_above_hull_meV_per_atom": 0, "magnetic_order_without_4f_moments": "none"}, "notes_on_the_results": {"on_the_method": {"known_error": "We have no test on bands as narrow as its electrons' and holes', whose masses depend strongly on the functional, and whose real carriers often hop as small polarons."}}, "run_times": {"this_property": ["Our DFT code, r²SCAN single point with band energies, 5 runs (20 atoms, 36 k-points): from 8 s (bands at 258 k-points) to 39 s (bands at 320 k-points) on 16 vCPUs, summing to 99 s.", "BoltzTraP2, band interpolation and Boltzmann transport (20 atoms, 13 bands, 579 irreducible k-points): 9 s on 4 vCPUs (AMD EPYC).", "Together these used 27 vCPU-minutes."]}}